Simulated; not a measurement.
{"formula": "LaZrSn", "space_group": "I4/mmm", "property": "relaxed structure and formation energy", "method": {"name": "r²SCAN", "program": "dft", "known_error": "On alloys and other crystals with few anions or none in our tests, it missed measured formation enthalpies by 0.05 eV per atom and volumes by 1.5% on average. Its competing phases and elements may have used any of our builds. Put on one zero, their energies agreed within 0.13 meV per atom in nine of ten, but about one magnetic run in fifty ended in another state."}, "notes": ["A learned potential took the relaxation's first steps, and DFT finished it. No distortion of lower symmetry was looked for, except any that an order of spins or orbitals brings, so the crystal may be unstable against one.", "The values with spin–orbit coupling rest on a further run, with no atom moved and the spins started along c. All the others leave it out.", "The hull is built from a list of measured and predicted phases of these elements, in the same method. Most of those were relaxed by a learned potential and then loosely by DFT, which in a few left the potential's cell as it was.", "In our tests the cohesive energies of 22 transition metals missed by 0.4 eV per atom on average, and a compound carries its elements' errors in proportion.", "The states at the Fermi level are averaged over about 0.1 eV.", "Our list of phases has no other structure of this formula, so none was compared.", "r²SCAN puts grey tin, the reference for Sn, about 0.1 eV per atom too far below white tin, the metal (against the real difference in Mehl et al., arXiv:2010.07168). So a metal's formation energy can be about 0.1 eV too high for each Sn atom, as our fit to measured intermetallics also finds, with a wide scatter. That changes its energy above the hull only where elemental Sn is a competing phase.", "r²SCAN can give a metal moments that are too large, or that the real one lacks, and can choose the wrong order."], "structure": {"cell": {"a": 4.497, "c": 17.444}, "sites": [["La", "4e", 0, 0, 0.1766], ["Zr", "4c", 0, 0.5, 0], ["Sn", "4e", 0, 0, 0.3784]], "relaxed_in": "r²SCAN", "before_relaxation": {"source": "a calculated one from the Alexandria database", "space_group": "I4/mmm", "cell": {"a": 4.446, "c": 17.518}, "sites": [["La", "4e", 0, 0, 0.1775], ["Zr", "4c", 0, 0.5, 0], ["Sn", "4e", 0, 0, 0.3776]]}}, "values": {"formation_energy_eV_per_atom": -0.672, "energy_above_hull_meV_per_atom": 12, "cohesive_energy_eV_per_atom": 4.97, "band_gap_eV": 0.0, "states_at_fermi_level_per_eV_per_atom": 0.46, "unenhanced_sommerfeld_coefficient_mJ_per_K2_per_mol_of_atoms": 1.09, "density_g_per_cm3": 6.57, "volume_Å3_per_atom": 29.39, "magnetic_order": "ferromagnetic", "kind_of_order_is_decided_in_this_method": true, "net_moment_μB_per_formula_unit": 1.83, "formation_energy_with_spin_orbit_eV_per_atom": -0.675, "band_gap_with_spin_orbit_eV": 0.0, "states_at_fermi_level_with_spin_orbit_per_eV_per_atom": 0.48, "dimensions_of_bonding": 3, "is_polar": false, "nearest_neighbours_Å": {"Zr–Sn": 3.09, "La–Sn": 3.32}, "neighbours": {"La": "5 Sn (4 at 3.32 and 1 at 3.52 Å), 4 Zr at 3.81 Å and 4 La at 4.08 Å", "Zr": "4 Sn at 3.09 Å, 4 Zr at 3.18 Å and 4 La at 3.81 Å", "Sn": "4 Zr at 3.09 Å and 5 La (4 at 3.32 and 1 at 3.52 Å)"}, "lowest_mixture_of_other_formulas": [{"formula": "LaZr2Sn", "space_group": "Cmcm", "share_of_atoms": 0.491, "formation_energy_eV_per_atom": -0.514, "structure_is_by_analogy": true}, {"formula": "La4Sn3", "space_group": "I-43d", "share_of_atoms": 0.368, "formation_energy_eV_per_atom": -0.931, "structure_is_by_analogy": true}, {"formula": "Zr5Sn3", "space_group": "P6_3/mcm", "share_of_atoms": 0.14, "formation_energy_eV_per_atom": -0.633, "structure_is_from": "the Materials Project"}], "energy_above_that_mixture_meV_per_atom": 12}, "notes_on_the_results": {"notes": ["The formation energy is relative to double hcp La, ω-Zr (lower in r²SCAN than its usual form) and grey Sn."]}, "run_times": {"relaxation_and_ground_state": ["The learned potential PET-MAD, first guess at the structure, which DFT may not use (6 atoms): 16 s on 4 vCPUs (AMD EPYC).", "r²SCAN single point, 10 runs: from 6 s (6 atoms, 243 k-points, light settings) to 28 s (12 atoms, 144 k-points, spin-polarised, light settings) on 4 vCPUs (AMD EPYC), summing to 2.9 min.", "r²SCAN single point, 6 runs (spin-polarised): from 18 s (12 atoms, 144 k-points, light settings) to 58 s (12 atoms, 288 k-points) on 16 vCPUs (AMD EPYC), summing to 3.2 min.", "r²SCAN relaxation, 2 runs (spin-polarised, 5 steps): 10 s (6 atoms, 243 k-points) and 44 s (12 atoms, 120 k-points) on 16 vCPUs (AMD EPYC).", "r²SCAN single point (6 atoms, 243 k-points, spin-polarised, light settings): 2.1 min on 4 vCPUs (AMD EPYC).", "r²SCAN single point with band energies (6 atoms, 512 k-points, bands at 127 k-points, spin-polarised): 15 s on 16 vCPUs (AMD EPYC).", "r²SCAN single point with density of states (6 atoms, 147 k-points, 1,176-point k-mesh for the density of states, spin-polarised): 9 s on 16 vCPUs (AMD EPYC).", "r²SCAN+SOC single point with density of states (6 atoms, 147 k-points, 1,176-point k-mesh for the density of states): 26 s on 16 vCPUs (AMD EPYC).", "Together these used 1.7 vCPU-hours."]}}